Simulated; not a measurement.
{"formula": "Ge3F8", "space_group": "P2_1/c", "property": "point defect", "of": {"defect": "Cl on F's site", "site": ["F", "4e", 0.0159, 0.5602, 0.3623]}, "method": {"name": "HSE06 supercell at one k-point, with the atoms held where r²SCAN+rVV10 left them after a search in PBEsol, and corrected for its size", "program": "VASP 6.6.1, with our DFT code for the band gap and the permittivities, and pydefect 0.10.1 for the correction"}, "notes": ["Charges from +2 to −2 were calculated, in a supercell of 88 atoms whose images lie 10.1 Å apart. There, at one mean-value k-point, away from Γ, VASP relaxed 20 defect structures with PBEsol, and then, with r²SCAN+rVV10, the best at each charge that the defect held. A relaxation stops, often at its first step in the second functional, once it is predicted to gain under 4 meV more in the first or 8 meV in the second, and that gain is counted. One that runs out of steps may have up to 50 meV left. The size correction (after Kumagai and Oba) uses a static permittivity of 6 to 34 by axis. Of three sites it is on the one that is lowest at a charge of 0, by 0.16 and 0.34 eV in PBEsol. Its other charges were started only there, and on another site its levels may differ. Of the four sites that F has, only three were calculated.", "An electron that might trap itself beside it wasn't sought. Only the nearest neighbours are listed, so longer bonds may be left out.", "The remaining notes are on the crystal's structure and ground state.", "The gap of a halide in r²SCAN+rVV10 is typically 25 to 35% too narrow, by our tests."], "caution": "Some of these results are doubtful; see the notes after them.", "structure": {"cell": {"a": 4.86, "b": 5.038, "c": 12.606, "beta": 111.89}, "sites": [["Ge", "2a", 0, 0, 0], ["Ge", "4e", 0.3748, 0.0926, 0.3317], ["F", "4e", 0.0159, 0.5602, 0.3623], ["F", "4e", 0.219, 0.6952, 0.0584], ["F", "4e", 0.3317, 0.1867, 0.0375], ["F", "4e", 0.4127, 0.0799, 0.752]], "relaxed_in": "r²SCAN+rVV10", "starting_structure": "a calculated one from the Materials Project"}, "values": {"host_band_gap_eV": 5.88, "stable_charges": [2, 0, -2], "transition_levels": [{"charges": "+2/0", "above_valence_band_eV": 1.7, "below_conduction_band_eV": 4.18}, {"charges": "0/-2", "above_valence_band_eV": 3.63, "below_conduction_band_eV": 2.25}]}, "ground_state": {"method": "r²SCAN+rVV10", "program": "our DFT code", "energy_above_hull_meV_per_atom": 0, "magnetic_order": "none"}, "notes_on_the_results": {"notes": ["VASP then ran HSE06 on five of the defect's structures and on the perfect cell, with the atoms held. Those are the states that were stable in r²SCAN or might become so, and the hybrid hasn't tested any other charge. The valence-band top is the perfect cell's highest level, moved by r²SCAN's step from its k-point to the true top, and the gap of 5.9 eV is HSE06's by our DFT code.", "As the Fermi level rises through the gap, the defect's charge goes from +2 to 0, then −2. (+2/0) lies 1.70 eV above the valence-band top and 4.18 eV below the conduction-band bottom. It takes more than one electron at once (negative U), and there the charge +1 lies 0.74 eV higher. (0/−2) lies 3.63 eV above the valence-band top and 2.25 eV below the conduction-band bottom. It takes more than one electron at once (negative U), and there the charge −1 lies 1.01 eV higher.", "Counting from the valence-band top, the study from r²SCAN+rVV10's energies, in the same gap, has (+2/0) at 1.62 eV; (0/−2) at 3.51 eV.", "At a charge of 0, it has 2 Ge at 2.22 to 2.69 Å, where F had 2 Ge at 1.79 to 2.48 Å, and lies 0.3 Å off the site. At a charge of −2, it has 3 Ge at 2.41 to 2.92 Å and 4 F at 2.80 to 2.93 Å, where F had 3 Ge at 1.79 to 3.04 Å and 4 F at 2.56 to 3.01 Å, and lies 0.4 Å off the site, and one F atom has moved 1.0 Å away from the defect's site. At a charge of +2, it has 1 Ge at 2.18 Å, where F had 1 Ge at 1.79 Å (of which 1 Ge is now 2.87 Å away), and lies 1.1 Å off the site, and 2 F atoms have moved 0.9 to 1.1 Å towards the defect's site.", "In the study in r²SCAN, the last hole at a charge of +2 is bound hardly more deeply, if at all, than one that traps itself in the perfect crystal, which gains 1.51 eV with its self-interaction avoided. So it may belong or pass to the host, and that charge may not be stable. HSE06 often makes so wide a gap too narrow, by a few tenths of an eV or, in the widest, by over 2 eV, so levels may lie further from one edge or both than is given, and one just inside the true gap may be missed."], "on_the_method": {"known_error": "This sort of defect wasn't checked systematically, but donors' levels deeper than 0.1 eV were 0.3 eV from measured ones on average, and anion vacancies' 0.5 eV."}}, "run_times": {"this_property": ["Our DFT code, r²SCAN single point (22 atoms, 32 k-points): 11 s on 4 vCPUs (AMD EPYC).", "Our DFT code, r²SCAN single point (22 atoms, 128 k-points): 10 s on 16 vCPUs (AMD EPYC).", "Our DFT code, r²SCAN single point with band energies, 3 runs (22 atoms, 32 k-points): from 8 s (bands at 27 k-points) to 13 s (bands at 91 k-points) on 16 vCPUs (AMD EPYC), summing to 31 s.", "Our DFT code, HSE06 single point with band energies (22 atoms, 18 k-points, bands at 3 k-points): 80 s on 16 vCPUs (AMD EPYC).", "Our DFT code, r²SCAN single point with band energies (22 atoms, 64 k-points, bands at 4 k-points): 3 s on one H100 GPU.", "Our DFT code, r²SCAN DFPT Γ-point phonons, permittivity and Born charges with their ground state (22 atoms, 32 k-points, further k-points of its own for the field's response): 2.0 min on 16 vCPUs (Intel Xeon).", "pydefect, finite-size charge corrections, 21 runs: 2 to 4 s each on 4 vCPUs (Intel Xeon), summing to 45 s.", "Its runs, timed or not, include those on the perfect crystal, and the semilocal search for the defect's structures."]}}